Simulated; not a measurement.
{"formula": "Bi4Ge3O12", "space_group": "I-43d", "property": "the electronic and static permittivities, Born charges and optical vibrations at Γ", "method": {"name": "the dielectric response, starting from the crystal as relaxed in PBEsol", "program": "our DFT code", "run_in": "PBEsol", "as_run": ["Our DFT code calculated the response to a field and the vibrations at Γ by perturbation theory in PBEsol, for the relaxed crystal."], "by_quantity": ["birefringence: PBEsol, of the electrons alone, at long wavelengths; in size", "refractive index: PBEsol, of the electrons alone, at long wavelengths"], "in_general": "Perturbation theory gives the electronic permittivity and, except in most magnets, the Born charges. Where it can't take the ground state's functional, another stands in. Harmonic vibrations give the ions' part. Against measurements, r²SCAN's electronic permittivity was typically 5% off (HSE06's 2%), at worst 31% high or 66% low, and the top frequency 3%. Across 120 crystals, r²SCAN's static permittivity was typically 4% off below 20, and 21% above. Our DFT code gives the electrons' response and force constants. A repeat uses VASP. Our own scripts take slopes where runs give only forces or Berry phases, impose symmetry and sum rules, find the modes, and apply Gonze and Lee's formulas."}, "notes": ["Our DFT code calculated the response to a field and the vibrations at Γ by perturbation theory in PBEsol, for the relaxed crystal."], "values": {"electronic_permittivity": 4.68, "static_permittivity": 16.6, "refractive_index": 2.164, "birefringence": 0, "lowest_optical_vibration_at_Γ_in_cm⁻¹": 47, "highest_vibration_at_Γ_without_the_longitudinal_shift_in_cm⁻¹": 781, "highest_vibration_at_Γ_with_the_longitudinal_shift_in_cm⁻¹": 781}, "structure": {"cell": {"a": 10.501}, "sites": [["Bi", "16c", 0.0852, 0.0852, 0.0852], ["Ge", "12a", 0.375, 0, 0.25], ["O", "48e", 0.0399, 0.1254, 0.6775]], "relaxed_in": "PBEsol", "starting_structure": "a measured one from the Crystallography Open Database"}, "notes_on_the_results": {"notes": ["Electronic permittivity ε∞, with the ions held: 4.68. Well below the gap and above the vibrations, the mean gives a refractive index of 2.164.", "Born charges in e, as means over directions: Bi +4.31 (principal values +3.56, +4.69 and +4.69), Ge +3.70 (principal values +3.30, +3.89 and +3.89), O −2.36 (principal values −3.49, −2.49 and −1.11).", "Static permittivity, with the ions free and the cell held: 16.6. Of the 11.9 that the ions add to the mean, 4.59 comes from the vibration at 146 cm⁻¹ (kinetic energy 43% O, 30% Ge and 27% Bi), 2.11 from that at 174 cm⁻¹ (61% O and 32% Ge) and 1.88 from that at 349 cm⁻¹ (71% O and 27% Ge). The lowest vibration that adds 0.1 or more is at 63 cm⁻¹ (87% Bi), and adds 1.00. The polar vibrations' mean frequency, weighted by what each adds and taken over inverse squares, is 144 cm⁻¹.", "Optical vibrations at Γ, without the longitudinal shift, run from 47 to 781 cm⁻¹, and number 111. The lowest one's kinetic energy is 76% Bi and 19% O, and the highest one's 99% O. With the field that a long polar wave brings, the polar vibrations reach 778 cm⁻¹ at most, so the highest frequency is still the 781 of one that isn't polar."]}, "run_times": {"this_calculation": ["Our DFT code, PBEsol DFPT Γ-point phonons, permittivity and Born charges with their ground state (38 atoms, 3×3×3 k-mesh, 4×4×4 k-mesh for the field's response in a reduced basis): 6.1 min on 16 vCPUs (AMD EPYC)."]}}